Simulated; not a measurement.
{"formula": "Ra2EuBiO6", "space_group": "C2/m", "property": "Mössbauer parameters", "of": {"nucleus": "151Eu"}, "method": {"name": "r²SCAN", "program": "dft", "known_error": "In our tests its isomer shifts missed 26 measured ones by 1.3 mm/s on average, of a range of 14."}, "notes": ["The parameters are for atoms at rest. Velocities are for the γ ray of 21.54 keV. The coupling is eQVzz, for the ground level's tabulated quadrupole moment Q of +903 mb (Stone, IAEA, INDC(NDS)-0833, 2021).", "The isomer shift is against EuF₃, from the density at the nucleus by a straight line that is fitted to the measured shifts of 26 sites. It spreads the shifts of Eu(II) about half as widely again as they are measured. For Eu(III) it has held only in oxides and a fluoride. Beside Cl and Br, r²SCAN left that ion partly divalent, and its shift 4 mm/s too low. We haven't compared this nucleus's calculated couplings with measured ones.", "Spin–orbit coupling is left out, which can move the gradients at and beside Eu and Bi. In our tests it moved some heavy elements' by next to nothing, and Bi's in Bi₂Se₃ by over half.", "The gradients are those of the magnetic state, whose order, uneven filling of the orbitals or slight distortion can give a site a gradient or an asymmetry that the structure's symmetry forbids.", "The remaining notes are on the crystal's structure and ground state.", "Nearly all the compounds of Ra from which the hull is built are copies of like elements' compounds, so a missing competing phase is likelier than usual.", "r²SCAN puts Eu's filled 4f levels too high, which narrows the gap of a compound of divalent Eu or closes it, and its volume can be 5% too small. It also binds trivalent Eu too weakly, by about 0.6 eV for each Eu atom beyond its usual error, in our test against measurement.", "Beside the open 4f shell of trivalent Ce, Eu or Yb, the gap in r²SCAN usually opens at the 4f levels, and was 4 to 8 times too narrow in our tests on five oxides.", "r²SCAN can choose the wrong magnetic order, or give one to a crystal that really has none."], "caution": "The crystal's structure or ground state is in some doubt; see the notes after the results.", "values": {"sites": {"Eu": {"isomer_shift_mm_per_s": 2.5, "quadrupole_coupling_mm_per_s": null}}}, "structure": {"cell": {"a": 10.716, "b": 6.193, "c": 6.2, "beta": 125.22}, "sites": [["Ra", "4i", 0.2499, 0, 0.7495], ["Eu", "2a", 0, 0, 0], ["Bi", "2d", 0, 0.5, 0.5], ["O", "4i", 0.2596, 0, 0.2388], ["O", "8j", 0.0105, 0.2593, 0.2704]], "relaxed_in": "r²SCAN", "starting_structure": "a guess, made by putting other elements into another crystal's structure, with its cell estimated from like compounds, by learned potentials and a fit to DFT's volumes"}, "ground_state": {"method": "r²SCAN", "program": "dft", "energy_above_hull_meV_per_atom": 0, "magnetic_order": "antiferromagnetic", "kind_of_order_is_decided_in_this_method": false}, "notes_on_the_results": {"notes": ["At Eu the calculation gives a quadrupole coupling eQVzz of +0.98 to +1.39 mm/s, from Vzz = +0.78 to +1.10 and η = 0.82, with Vzz in 10²¹ V/m².", "No quadrupole coupling is given as a value, since the f shell isn't half full, and this calculation can't be relied on for which of its orbitals are filled.", "No hyperfine field is given, since in our tests at Eu and Gd its contact part was 3 to 8 times the whole measured field.", "The remaining notes are on the crystal's structure and ground state.", "The crystal's relaxation began in space group R-3 with 10 atoms in the primitive cell, and didn't keep that symmetry.", "One compound that might be among its lowest competing phases, Ra₃Eu₄O₉ (structure by analogy, space group R3, with 16 atoms in its primitive cell), went uncalculated, so the energy above the hull may be too low.", "Its Eu has a moment of about 6 μB, which marks it as trivalent, or nearly so. The real trivalent ion has no moment in its ground state, since its orbital moment, which is left out here, cancels its spin. r²SCAN also puts its one empty majority-spin 4f level at or just above the Fermi level, which closes any real gap or makes it far too narrow.", "The magnetic order is undecided, since the lowest states are too close to rank with confidence.", "The gap depends on the order: in r²SCAN and on the same k-points, another state, with a net moment of 6.0 μB per formula unit, has a gap that is 0.14 eV narrower.", "The starting and relaxed structures are both distorted forms of one more symmetric crystal, but about different axes of it. The given structure, and any values by direction, are those of one domain of that distortion. A mixture of domains, or warmth, could average the distortion out. The calculated state has this space group only to within 0.03 Å."]}, "run_times": {"this_property": ["r²SCAN single point with electric field gradients (20 atoms, 108 k-points, spin-polarised): 11 min on 16 vCPUs (Intel Xeon)."]}}